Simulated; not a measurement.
{"formula": "Cs2CuNbSe4", "space_group": "Fddd", "property": "lattice thermal conductivity", "of": {"temperature_K": 600}, "method": {"name": "the phonons' Boltzmann equation with three-phonon, four-phonon and isotope scattering, and wave-like tunnelling between branches, on forces from r²SCAN+rVV10", "program": "The DFT code, phono3py 4.13 and FourPhonon 1.3, with our own scripts for the force constants", "known_error": "In our tests near 300 K, some in PBEsol, crystals that were too anharmonic for this method or had imaginary modes came out at 0.3 to 4 times the measured value."}, "notes": ["Wavevectors q are in the reciprocal axes of the conventional cell.", "The remaining notes are on the crystal's structure and ground state.", "r²SCAN+rVV10 puts Cu's and Ag's filled d levels too high, so such a compound's gap is typically 0.6 to 1.1 eV too narrow, and can close."], "caution": "Some of these results are doubtful; see the notes after them.", "structure": {"origin_choice": 2, "cell": {"a": 5.773, "b": 14.454, "c": 25.259}, "sites": [["Cs", "16g", 0.125, 0.125, 0.4461], ["Cu", "8a", 0.125, 0.125, 0.125], ["Nb", "8b", 0.125, 0.125, 0.625], ["Se", "32h", 0.1219, 0.2796, 0.9295]], "relaxed_in": "r²SCAN+rVV10", "starting_structure": "a measured one from the Crystallography Open Database"}, "values": {"conductivity_W_per_m_K": null}, "ground_state": {"method": "r²SCAN+rVV10", "program": "dft", "energy_above_hull_meV_per_atom": 0, "magnetic_order": "none"}, "notes_on_the_results": {"notes": ["The conductivity isn't settled, since at 600 K the calculated widths of its phonons are on average 10.7% of their frequencies, and we trust this perturbation theory only up to 8%. Without four-phonon scattering, whose calculated rates are unsure once they are so high, the mean width would be 3.7%. The fitted force constants give no imaginary phonon.", "The solution itself came to 0.47 W/(m K), as a mean over directions. That and the figures below may be far off, and count as no values. In our tests, crystals that were too anharmonic mostly came out at 0.4 to 0.9 times their measured conductivities, but CuI at 4 times. The force constants were fitted to the forces in 86 randomly displaced supercells, with Born charges found by perturbation theory with r²SCAN.", "By direction, the solution came to 0.85 W/(m K) along a, 0.35 along b and 0.21 along c.", "The heat capacity is 1.24 MJ/(m³ K). In displacements as large as classical thermal motion's, the cubic forces are 30% of the harmonic ones. The strongest bonds set that figure, which says little of a loosely held atom. Over all the modes, most of which carry little heat, the phonons' widths are on average 10.7% of their frequencies, and would be 3.7% without four-phonon scattering. Four-phonon collisions make 21% of the scattering of those that carry the heat.", "Half of the heat is carried by phonons below 28 cm⁻¹, and nine tenths below 101, in a spectrum that reaches 336 and whose widest gap runs from 179 to 250. Half is carried by free paths of over 4.7 nm, in modes that hold 1.8% of the heat capacity. Half is carried by phonons that are faster than 1.5 km/s, and half by those that live longer than 3.2 ps. These medians follow whichever modes still carry the heat, so more scattering can raise them. Those figures are of the mean over directions. In the worst one, half of the heat is carried by modes that hold 0.25% of the heat capacity, and the carriers' velocities have a median component that way of 0.93 km/s, and their lifetimes a median of 4.5 ps. In the best, those are 1.9%, 1.4 km/s and 2.5 ps.", "By frequency, in steps of 20 cm⁻¹ from zero, the shares of the heat are 31, 36, 11, 6, 4, 4 and 5%, with 2% above 140. By branch, counted from the lowest at each wavevector, the first 6 carry 20, 16, 15, 10, 7 and 3%, and the other 42 together 28%.", "These are the 8 modes with the largest shares of the heat on this mesh of 660 wavevectors, each with its number of equivalent wavevectors, its frequency, speed and lifetime, and their joint share: branch 3 at q = (0, 1/5, 0), ×2, 11 cm⁻¹, 2.3 km/s, 40 ps, 2.6%; branch 3 at q = (1/11, 0, 0), ×2, 20 cm⁻¹, 3.6 km/s, 12 ps, 2.5%; branch 3 at q = (1/11, 0, 1/3), ×4, 19 cm⁻¹, 3.1 km/s, 8.5 ps, 2.0%; branch 4 at q = (1/11, 1/5, 1/3), ×8, 25 cm⁻¹, 3.0 km/s, 4.7 ps, 1.8%; branch 4 at q = (1/11, 1/5, 0), ×4, 24 cm⁻¹, 3.4 km/s, 5.2 ps, 1.4%; branch 1 at q = (1/11, 1/5, 2/3), ×8, 12 cm⁻¹, 1.7 km/s, 12 ps, 1.2%; branch 2 at q = (1/11, 1/5, 0), ×4, 11 cm⁻¹, 1.6 km/s, 18 ps, 1.2%; branch 1 at q = (1/11, 1/5, 1/3), ×8, 10 cm⁻¹, 1.4 km/s, 13 ps, 1.1%. The modes nearest Γ also stand for the longer waves that the mesh misses, so their shares, and those of the lowest frequencies, depend on the mesh. The four-phonon rates are sampled at random, so the lifetime and share of a mode that is scattered mostly that way can be far off.", "It would be 24% higher without four-phonon scattering, the same with one isotope of each element, and the same by relaxation times, which treat every collision as resisting the flow. Tunnelling between modes gives 30% of it, or 0.14 W/(m K), which is left out of the shares of the heat above. Our own correction for the longest sound waves, which phono3py's mesh samples poorly, gives 6% of the conductivity. In grains of 100 nm, whose walls scatter every phonon, it is 0.43 W/(m K), or 91% as much. That includes 0.14 W/(m K) of tunnelling, which was calculated again with the walls' scattering added to the modes' widths. Of the heat in those grains, tunnelling aside, half is carried below 30 cm⁻¹ and nine tenths below 107, and the lowest three branches carry 48%. With tunnelling, the conductivity within such a grain is 0.79 W/(m K) along a, 0.31 along b and 0.20 along c. Tunnelling isn't calculated again for the mean values without four-phonon scattering and with one isotope of each element, but is held at 0.14 W/(m K).", "By the fitted force constants, the lowest optical mode at Γ is 16 cm⁻¹, moving the atoms mostly along a, with 46% of its kinetic energy on Se, 35% on Cs and 12% on Nb; and the lowest mode of the waves that double the cell, at the zone-boundary point q = (0, 0, 1), is 5 cm⁻¹, with 45% of its kinetic energy on Se, 33% on Cs and 13% on Nb. Under 40 cm⁻¹ the fit can be off by tens of cm⁻¹, and can hide a weak instability. A mode can be low because its atoms are heavy, so these shares needn't show which atom is held most loosely.", "At 600 K its phonons are strongly damped. Heat then also shifts their frequencies, which is left out, and can change the value by a third or more.", "In its harmonic spectrum, by frozen waves, a mode at Γ or on the zone's boundary is too soft, beside the calculation's noise, to be sure of its frequency or that it's real."]}, "run_times": {"this_property": ["Drawing of randomly displaced supercells: 1 s on 4 vCPUs (Intel Xeon).", "r²SCAN+rVV10 single point, 90 runs: from 9 s (48 atoms, 6 k-points) to 85 s (80 atoms, 6 k-points) on 16 vCPUs (AMD EPYC), summing to 44 min.", "r²SCAN DFPT permittivity and Born charges with their ground state (16 atoms, 45 k-points, further k-points of its own for the field's response): 34 s on 16 vCPUs (AMD EPYC).", "phono3py and FourPhonon, phonon Boltzmann transport with three-phonon scattering and randomly sampled four-phonon processes, after a fit of force constants to given forces (16 atoms, 660 three-phonon q-points): 6.7 min on 16 vCPUs (AMD EPYC).", "Together these used 14 vCPU-hours."]}}